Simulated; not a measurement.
{"material": "Au(111) on Sr-ended SrSnO₃(010) (orthorhombic perovskite structure)", "family": "metal films on oxides and halides", "design": {"metal": "Au(111)", "substrate": "SrSnO3(010):Sr"}, "interface": "Au(111) on Sr-ended SrSnO₃(010) (orthorhombic perovskite structure)", "metal_structure": "fcc", "model": "A clean film on a clean face, at 0 K. It is strained to a common cell with at least six of its atoms to a layer, and never to a smaller one or a multiple of that, even where the two lattices match, so it usually meets the face at many different sites. The work of adhesion is the work to part them, or twice the metal's surface energy if that is less. The contact angle follows from it by the Young–Dupré equation.", "method": "r²SCAN+rVV10 with PAW at 450 eV, in the DFT code. The learned potential PET-MAD searched for the face's reconstruction and the film's placing, and DFT relaxed the lowest that it found, with the ceramic's lower half held and the film's outer layers rigid. There is no dipole correction. Each material's crystal and surface energy, and an insulator's band edges, were calculated once beforehand, and aren't among this design's timed runs.", "check_against_measurements": {"summary": "The work of adhesion was compared with published wetting, mostly read at second hand (Harding 1970, Ogino 1973, Li 1992, Gladkikh 2015, and others). Nearly all is of liquid drops, whose works were divided by 0.78, the median ratio of the liquids' measured tensions to the calculated surface energies. On 46 pairs, changes were 0.73 J/m² off, against 0.84 for predicting none, but changes of substrate alone were no better than predicting none, and Fe, Co and Ni on silica came out about 1 J/m² too low. So the least change is supported only for a change of metal. A single contact angle, fitted to all pairs, does better, at 0.60. Pairs that reacted in the laboratory were left out, though some are allowed here, such as Ti on MgO. The angle was not scored, and the height and the barrier are unchecked. Three pairs that were found later, on Y₂O₃ and BaTiO₃, were missed by 0.4 to 0.6 J/m², and leave those figures nearly as they are. Only 16 of the listed crystals were compared, so the rest are unchecked, as are films of Sb, Bi and compounds.", "properties": {"work of adhesion": {"bar": "missed, with an error in a change of 0.73 J/m² where at most 0.45 was allowed, and 73% of signs right where 80% were needed", "least_change_taken_as_resolved": "0.8 J/m²"}}, "failed": {"a work of adhesion's change between two substrates": "an error in a change of 0.68 J/m², against a bar of 0.45 and 0.60 for predicting no change"}}, "warnings": ["This face's ending names its highest atoms, or an ionic crystal's highest cation, which needn't make up its whole outer plane."], "work_of_adhesion_J_per_m2": 0.77, "work_to_part_J_per_m2": 0.77, "work_to_part_before_sides_relax_J_per_m2": 0.84, "work_to_part_by_PET_MAD_J_per_m2": 0.35, "contact_angle_degrees": 112, "metal_surface_energy_J_per_m2": 1.22, "ceramic_surface_energy_mean_of_both_faces_J_per_m2": 1.5, "first_layer_above_highest_ceramic_atom_angstrom": 2.76, "first_layer_to_nearest_ceramic_atom": {"Au–Sr": {"least_angstrom": 3.17, "mean_angstrom": 3.37}, "Au–O": {"least_angstrom": 2.5, "mean_angstrom": 3.26}, "Au–Sn": {"least_angstrom": 4.54, "mean_angstrom": 5.08}}, "in_the_top_angstrom_of_a_cell_of_the_bare_face": "2 O and 2 Sr", "area_angstrom2": 97.8, "film_principal_strains": [0.021, -0.0606], "angle_as_laid_between_film_shortest_in_plane_bond_and_face_shortest_repeat_degrees": 0.0, "k_mesh": [5, 2, 1], "electron_barrier_with_HSE06_edges_eV": 1.68, "ceramic_HSE06_gap_on_its_mesh_eV": 3.64, "barrier_range_over_the_middle_atoms_eV": 0.15, "barrier_definition": "The bulk's HSE06 conduction edge, lined up on the electrostatic potential at the slab's middle atoms, less the slab's r²SCAN+rVV10 Fermi level. The range is the span of those atoms' line-ups. That span is between single sites of a thin, relaxed slab, and isn't the mean's error. In 173 test designs the innermost atoms alone moved the mean by at most about 0.25 eV.", "bulk_HSE06_and_r2SCAN_edges_seconds_on_16_CPUs": 79, "crystals": ["SrSnO₃ is indexed in Pnma, with a = 5.713 Å, b = 8.066 Å, c = 5.703 Å, as DFT relaxed it. It started from the Crystallography Open Database's entry 9014162, which PET-MAD relaxed first."], "structure_relaxed_by_PET_MAD": {"cell_angstrom": [[5.703, 0.0, 0.0], [0.0, 17.14, 0.0], [0.0, 0.0, 35.767]], "elements": ["Sr", "Sr", "Sr", "Sr", "Sr", "Sr", "O", "O", "O", "O", "O", "O", "O", "O", "O", "O", "O", "O", "Sn", "Sn", "Sn", "Sn", "Sn", "Sn", "O", "O", "O", "O", "O", "O", "Sr", "Sr", "Sr", "Sr", "Sr", "Sr", "O", "O", "O", "O", "O", "O", "O", "O", "O", "O", "O", "O", "Sn", "Sn", "Sn", "Sn", "Sn", "Sn", "O", "O", "O", "O", "O", "O", "Sr", "Sr", "Sr", "Sr", "Sr", "Sr", "O", "O", "O", "O", "O", "O", "O", "O", "O", "O", "O", "O", "Sn", "Sn", "Sn", "Sn", "Sn", "Sn", "O", "O", "O", "O", "O", "O", "Sr", "Sr", "Sr", "Sr", "Sr", "Sr", "O", "O", "O", "O", "O", "O", "O", "O", "O", "O", "O", "O", "Sn", "Sn", "Sn", "Sn", "Sn", "Sn", "O", "O", "O", "O", "O", "O", "Au", "Au", "Au", "Au", "Au", "Au", "Au", "Au", "Au", "Au", "Au", "Au", "Au", "Au", "Au", "Au", "Au", "Au", "Au", "Au", "Au", "Au", "Au", "Au", "Au", "Au", "Au", "Au", "Au", "Au", "Au", "Au", "Au", "Au", "Au", "Au", "Au", "Au", "Au", "Au", "Au", "Au", "Au", "Au", "Au", "Au", "Au", "Au", "Au", "Au", "Au", "Au", "Au", "Au", "Au", "Au"], "positions_angstrom": [[2.912, 16.956, 19.771], [2.914, 5.567, 19.779], [2.92, 11.255, 19.777], [5.632, 14.092, 19.787], [5.635, 2.66, 19.776], [5.627, 8.431, 19.772], [3.142, 14.377, 19.9], [3.146, 2.947, 19.931], [3.132, 8.661, 19.891], [5.416, 11.492, 19.892], [5.402, 0.091, 19.902], [5.413, 5.82, 19.931], [1.676, 12.604, 18.086], [1.67, 1.185, 18.093], [1.67, 6.89, 18.082], [1.164, 15.458, 18.09], [1.178, 4.04, 18.112], [1.176, 9.748, 18.066], [2.839, 14.28, 17.882], [2.842, 2.854, 17.896], [2.842, 8.565, 17.878], [0.0, 17.132, 17.884], [0.007, 5.709, 17.895], [0.007, 11.421, 17.875], [4.032, 15.948, 17.588], [4.041, 4.517, 17.624], [4.046, 10.224, 17.584], [4.51, 13.087, 17.605], [4.506, 1.664, 17.606], [4.51, 7.364, 17.607], [2.875, 11.596, 15.836], [2.873, 0.176, 15.835], [2.876, 5.875, 15.842], [5.674, 14.45, 15.839], [5.677, 3.021, 15.841], [5.676, 8.735, 15.839], [2.484, 14.204, 15.836], [2.489, 2.792, 15.844], [2.488, 8.481, 15.834], [0.361, 17.071, 15.839], [0.359, 5.627, 15.842], [0.363, 11.359, 15.832], [4.475, 13.057, 14.081], [4.475, 1.631, 14.085], [4.479, 7.342, 14.082], [4.073, 15.916, 14.083], [4.074, 4.488, 14.081], [4.075, 10.199, 14.082], [-0.003, 0.004, 13.815], [-0.001, 5.716, 13.816], [-0.002, 11.43, 13.813], [2.851, 14.287, 13.814], [2.852, 2.862, 13.815], [2.853, 8.571, 13.814], [1.228, 15.522, 13.522], [1.228, 4.093, 13.521], [1.229, 9.807, 13.523], [1.619, 12.666, 13.515], [1.62, 1.239, 13.524], [1.621, 6.949, 13.52], [2.82, 16.986, 11.784], [2.82, 5.56, 11.784], [2.82, 11.273, 11.784], [0.031, 14.13, 11.784], [0.031, 2.703, 11.784], [0.031, 8.416, 11.784], [3.236, 14.357, 11.784], [3.236, 2.931, 11.784], [3.236, 8.644, 11.784], [5.319, 11.501, 11.784], [5.319, 0.074, 11.784], [5.319, 5.788, 11.784], [1.616, 12.663, 10.038], [1.616, 1.237, 10.038], [1.616, 6.95, 10.038], [1.234, 15.519, 10.038], [1.234, 4.093, 10.038], [1.234, 9.806, 10.038], [2.856, 14.279, 9.778], [2.856, 2.852, 9.778], [2.856, 8.566, 9.778], [5.698, 17.136, 9.778], [5.698, 5.71, 9.778], [5.698, 11.423, 9.778], [4.09, 15.894, 9.465], [4.09, 4.468, 9.465], [4.09, 10.181, 9.465], [4.463, 13.038, 9.466], [4.463, 1.611, 9.466], [4.463, 7.324, 9.466], [2.893, 11.56, 7.699], [2.893, 0.133, 7.699], [2.893, 5.846, 7.699], [5.661, 14.417, 7.7], [5.661, 2.99, 7.7], [5.661, 8.704, 7.7], [2.49, 14.228, 7.757], [2.49, 2.801, 7.757], [2.49, 8.514, 7.757], [0.36, 17.085, 7.757], [0.36, 5.659, 7.757], [0.36, 11.372, 7.757], [4.404, 12.983, 5.961], [4.404, 1.556, 5.961], [4.404, 7.27, 5.961], [4.151, 15.839, 5.962], [4.151, 4.413, 5.962], [4.151, 10.126, 5.962], [0.051, 0.02, 5.772], [0.051, 5.733, 5.772], [0.051, 11.446, 5.772], [2.801, 14.303, 5.772], [2.801, 2.876, 5.772], [2.801, 8.59, 5.772], [1.2, 15.506, 5.502], [1.2, 4.08, 5.502], [1.2, 9.793, 5.502], [1.652, 12.649, 5.5], [1.652, 1.223, 5.5], [1.652, 6.936, 5.5], [3.915, 7.85, 22.874], [6.776, 7.851, 22.936], [5.551, 10.306, 22.847], [4.338, 12.754, 22.907], [8.397, 10.296, 22.961], [7.189, 12.753, 22.903], [5.984, 15.214, 22.948], [4.758, 17.655, 22.802], [8.824, 15.199, 22.817], [7.601, 17.661, 22.926], [6.367, 20.112, 22.947], [5.175, 5.416, 22.621], [9.198, 20.097, 22.644], [8.016, 5.408, 22.979], [3.748, 6.253, 25.384], [6.57, 6.23, 25.411], [5.362, 8.699, 25.397], [4.155, 11.153, 25.416], [8.216, 8.687, 25.44], [6.999, 11.148, 25.427], [5.788, 13.606, 25.429], [4.563, 16.065, 25.388], [8.643, 13.61, 25.405], [7.433, 16.058, 25.423], [6.191, 18.499, 25.424], [4.944, 20.954, 25.322], [9.066, 18.522, 25.346], [7.818, 20.934, 25.418], [3.599, 4.64, 27.9], [6.451, 4.64, 27.9], [5.229, 7.088, 27.9], [4.006, 9.537, 27.9], [8.08, 7.088, 27.9], [6.858, 9.537, 27.9], [5.636, 11.985, 27.9], [4.414, 14.434, 27.9], [8.488, 11.985, 27.9], [7.265, 14.434, 27.9], [6.043, 16.882, 27.9], [4.821, 19.331, 27.9], [8.895, 16.882, 27.9], [7.673, 19.331, 27.9], [3.871, 7.904, 30.267], [6.722, 7.904, 30.267], [5.5, 10.353, 30.267], [4.278, 12.802, 30.267], [8.352, 10.353, 30.267], [7.13, 12.802, 30.267], [5.908, 15.25, 30.267], [4.685, 17.699, 30.267], [8.759, 15.25, 30.267], [7.537, 17.699, 30.267], [6.315, 20.147, 30.267], [5.093, 5.456, 30.267], [9.166, 20.147, 30.267], [7.944, 5.456, 30.267]]}, "structure_relaxed_by_DFT": {"cell_angstrom": [[5.703, 0.0, 0.0], [0.0, 17.14, 0.0], [0.0, 0.0, 35.767]], "elements": ["Sr", "Sr", "Sr", "Sr", "Sr", "Sr", "O", "O", "O", "O", "O", "O", "O", "O", "O", "O", "O", "O", "Sn", "Sn", "Sn", "Sn", "Sn", "Sn", "O", "O", "O", "O", "O", "O", "Sr", "Sr", "Sr", "Sr", "Sr", "Sr", "O", "O", "O", "O", "O", "O", "O", "O", "O", "O", "O", "O", "Sn", "Sn", "Sn", "Sn", "Sn", "Sn", "O", "O", "O", "O", "O", "O", "Sr", "Sr", "Sr", "Sr", "Sr", "Sr", "O", "O", "O", "O", "O", "O", "O", "O", "O", "O", "O", "O", "Sn", "Sn", "Sn", "Sn", "Sn", "Sn", "O", "O", "O", "O", "O", "O", "Sr", "Sr", "Sr", "Sr", "Sr", "Sr", "O", "O", "O", "O", "O", "O", "O", "O", "O", "O", "O", "O", "Sn", "Sn", "Sn", "Sn", "Sn", "Sn", "O", "O", "O", "O", "O", "O", "Au", "Au", "Au", "Au", "Au", "Au", "Au", "Au", "Au", "Au", "Au", "Au", "Au", "Au", "Au", "Au", "Au", "Au", "Au", "Au", "Au", "Au", "Au", "Au", "Au", "Au", "Au", "Au", "Au", "Au", "Au", "Au", "Au", "Au", "Au", "Au", "Au", "Au", "Au", "Au", "Au", "Au", "Au", "Au", "Au", "Au", "Au", "Au", "Au", "Au", "Au", "Au", "Au", "Au", "Au", "Au"], "positions_angstrom": [[2.904, 16.96, 19.731], [2.896, 5.601, 19.727], [2.916, 11.249, 19.748], [5.652, 14.087, 19.762], [5.67, 2.657, 19.732], [5.639, 8.448, 19.722], [3.16, 14.385, 19.885], [3.168, 2.956, 19.912], [3.139, 8.629, 19.86], [5.412, 11.463, 19.873], [5.388, 0.102, 19.88], [5.406, 5.821, 19.906], [1.665, 12.618, 18.093], [1.656, 1.207, 18.092], [1.646, 6.903, 18.058], [1.18, 15.473, 18.09], [1.198, 4.055, 18.105], [1.194, 9.759, 18.044], [2.845, 14.28, 17.868], [2.85, 2.857, 17.87], [2.846, 8.562, 17.85], [-0.002, 17.131, 17.866], [0.006, 5.703, 17.858], [0.009, 11.42, 17.857], [4.039, 15.944, 17.571], [4.045, 4.516, 17.611], [4.058, 10.212, 17.57], [4.507, 13.081, 17.599], [4.503, 1.663, 17.587], [4.503, 7.348, 17.584], [2.874, 11.584, 15.813], [2.87, 0.161, 15.805], [2.873, 5.864, 15.803], [5.678, 14.438, 15.816], [5.686, 3.003, 15.802], [5.682, 8.73, 15.808], [2.489, 14.206, 15.83], [2.496, 2.798, 15.833], [2.496, 8.481, 15.82], [0.358, 17.078, 15.832], [0.355, 5.615, 15.826], [0.361, 11.368, 15.823], [4.468, 13.047, 14.08], [4.466, 1.618, 14.081], [4.473, 7.33, 14.08], [4.084, 15.903, 14.083], [4.086, 4.474, 14.076], [4.087, 10.189, 14.082], [-0.004, 0.0, 13.806], [-0.002, 5.712, 13.804], [-0.003, 11.43, 13.804], [2.853, 14.284, 13.807], [2.854, 2.859, 13.805], [2.856, 8.57, 13.803], [1.235, 15.525, 13.529], [1.236, 4.095, 13.523], [1.236, 9.809, 13.528], [1.615, 12.668, 13.52], [1.614, 1.242, 13.532], [1.618, 6.949, 13.527], [2.82, 16.986, 11.784], [2.82, 5.56, 11.784], [2.82, 11.273, 11.784], [0.031, 14.13, 11.784], [0.031, 2.703, 11.784], [0.031, 8.416, 11.784], [3.236, 14.357, 11.784], [3.236, 2.931, 11.784], [3.236, 8.644, 11.784], [5.319, 11.501, 11.784], [5.319, 0.074, 11.784], [5.319, 5.788, 11.784], [1.616, 12.663, 10.038], [1.616, 1.237, 10.038], [1.616, 6.95, 10.038], [1.234, 15.519, 10.038], [1.234, 4.093, 10.038], [1.234, 9.806, 10.038], [2.856, 14.279, 9.778], [2.856, 2.852, 9.778], [2.856, 8.566, 9.778], [5.698, 17.136, 9.778], [5.698, 5.71, 9.778], [5.698, 11.423, 9.778], [4.09, 15.894, 9.465], [4.09, 4.468, 9.465], [4.09, 10.181, 9.465], [4.463, 13.038, 9.466], [4.463, 1.611, 9.466], [4.463, 7.324, 9.466], [2.893, 11.56, 7.699], [2.893, 0.133, 7.699], [2.893, 5.846, 7.699], [5.661, 14.417, 7.7], [5.661, 2.99, 7.7], [5.661, 8.704, 7.7], [2.49, 14.228, 7.757], [2.49, 2.801, 7.757], [2.49, 8.514, 7.757], [0.36, 17.085, 7.757], [0.36, 5.659, 7.757], [0.36, 11.372, 7.757], [4.404, 12.983, 5.961], [4.404, 1.556, 5.961], [4.404, 7.27, 5.961], [4.151, 15.839, 5.962], [4.151, 4.413, 5.962], [4.151, 10.126, 5.962], [0.051, 0.02, 5.772], [0.051, 5.733, 5.772], [0.051, 11.446, 5.772], [2.801, 14.303, 5.772], [2.801, 2.876, 5.772], [2.801, 8.59, 5.772], [1.2, 15.506, 5.502], [1.2, 4.08, 5.502], [1.2, 9.793, 5.502], [1.652, 12.649, 5.5], [1.652, 1.223, 5.5], [1.652, 6.936, 5.5], [3.932, 7.849, 22.656], [6.794, 7.855, 22.765], [5.567, 10.303, 22.62], [4.35, 12.744, 22.741], [8.414, 10.298, 22.811], [7.198, 12.747, 22.719], [5.997, 15.204, 22.79], [4.777, 17.645, 22.584], [8.833, 15.185, 22.605], [7.615, 17.653, 22.765], [6.384, 20.114, 22.807], [5.22, 5.416, 22.361], [9.208, 20.09, 22.407], [8.05, 5.411, 22.846], [3.753, 6.268, 25.17], [6.559, 6.228, 25.186], [5.36, 8.703, 25.159], [4.162, 11.156, 25.194], [8.219, 8.691, 25.214], [6.993, 11.147, 25.201], [5.79, 13.607, 25.207], [4.564, 16.072, 25.156], [8.646, 13.616, 25.178], [7.437, 16.062, 25.2], [6.19, 18.504, 25.202], [4.922, 20.964, 25.083], [9.076, 18.532, 25.108], [7.812, 20.934, 25.208], [3.591, 4.635, 27.593], [6.443, 4.635, 27.593], [5.221, 7.084, 27.593], [3.999, 9.532, 27.593], [8.072, 7.084, 27.593], [6.85, 9.532, 27.593], [5.628, 11.981, 27.593], [4.406, 14.429, 27.593], [8.48, 11.981, 27.593], [7.258, 14.429, 27.593], [6.036, 16.878, 27.593], [4.813, 19.326, 27.593], [8.887, 16.878, 27.593], [7.665, 19.326, 27.593], [3.863, 7.9, 29.96], [6.714, 7.9, 29.96], [5.492, 10.348, 29.96], [4.27, 12.797, 29.96], [8.344, 10.348, 29.96], [7.122, 12.797, 29.96], [5.9, 15.246, 29.96], [4.678, 17.694, 29.96], [8.751, 15.246, 29.96], [7.529, 17.694, 29.96], [6.307, 20.142, 29.96], [5.085, 5.451, 29.96], [9.159, 20.142, 29.96], [7.937, 5.451, 29.96]]}, "run_times": ["search of a film's placings with PET-MAD (176 atoms): 104 s on 16 vCPUs (AMD EPYC).", "r²SCAN+rVV10 relaxation of a slab, 5 runs (56 to 176 atoms): 105 to 1,083 s each on 16 vCPUs (AMD EPYC, Intel Xeon).", "r²SCAN+rVV10 levels of a slab (176 atoms): 340 s on 16 vCPUs (Intel Xeon)."]}